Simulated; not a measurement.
{"material": "amorphous SiO₂/largely crystalline HfO₂ with an oxide layer of 75% Dy and 25% Sc", "family": "dipole layers between amorphous silica and largely crystalline hafnia", "design": {"dopant": "Sc", "codopant": "Dy", "share": 75}, "added_cations_1e14_per_cm2": {"Dy": 5.44, "Sc": 1.81}, "method": "Learned potentials made this structure. NEP89 quenched the two films, and PET-MAD relaxed them, and then, with every mass set to 25 u, melted the middle of the stack at 5000 K, held it at 3200 K for 4.5 ps, cooled it to 1400 K in 9 ps and then to 100 K, and relaxed it. r²SCAN in our DFT code at 500 eV (PAW, Γ point, dipole correction) then relaxed it for up to 12 steps, towards 0.12 eV/Å. Atoms tagged 0 stayed where the potentials put them, and those tagged 2 moved as one body. The undoped stacks' and crystalline oxides' values were calculated beforehand in our DFT code, with the same PAW files. A threshold shift is the vacuum step of a blank, which is the same stack with a layer of HfO₂, less this stack's. The learned potential is poor for open 4f shells, so it melted Y in place of Dy, and only the DFT relaxation tells the two apart. There Dy is trivalent, with its 4f electrons held in the core, so their levels are left out of the gap.", "check_against_measurements": "This method missed its check: for six elements, differences between mean shifts were 0.32 V off, where 0.25 was allowed and predicting no change gives 0.44. That supports a large change's direction, and not its size. The other quantities are unchecked. Measured with Dy alone, in other stacks: about −0.25 V from a 1 nm cap, of which an unknown share reached the interface (Van Elshocht et al., Journal of Vacuum Science and Technology B 27, 209, 2009). Measured with Sc alone, in other stacks: −0.05 V for a whole film of its oxide, with fixed charge taken out (Adachi et al., ECS Transactions 11(4), 157, 2007).", "limits": "There is no silicon channel, gate metal or fixed charge, and the layer was put at the interface by hand. The potentials have no explicit long-range electrostatics. PET-MAD's energies favour large dipoles more than r²SCAN's do, so it probably exaggerates differences between layers. The slab's free faces can set its gap. The melt's height is fixed by an assumed volume for each oxide, which the added thickness mostly repeats.", "note": "This is one small glass. Its step scatters from glass to glass by 0.6 to 1.2 V, depending on the layer, so only the mean of many is a prediction. A state's shares are as our DFT code divides it among the atoms, and another division would give other shares.", "caution": "Some of these results are doubtful; see the notes after them.", "zero_of_the_shifts": "The blank only adds HfO₂ to HfO₂, which should shift nothing, yet its vacuum step lies 0.26 ± 0.05 V from that of the stack with no layer, for an unknown cause. So the zero of these shifts is unsure by about that much, and those from the blank were mostly more negative than the measured ones.", "threshold_shift_of_all_cells_V": {"mean": -0.432, "standard_error": 0.078, "cells": 127, "mean_from_the_stack_with_no_layer": -0.169}, "r2SCAN": {"vacuum_step_hafnia_less_silica_eV": -1.571, "slab_gap_eV": 3.616, "highest_filled_state_shares": {"Si": 0.03, "O": 0.95, "Hf": 0.0, "Dy": 0.01, "Sc": 0.0}, "lowest_empty_state_shares": {"Si": 0.0, "O": 0.4, "Hf": 0.6, "Dy": 0.0, "Sc": 0.0}, "threshold_shift_V": 0.95, "largest_force_left_eV_per_angstrom": 0.107, "dopants": {"Dy": {"effective_coordination_number": 5.54, "oxygen_bond_angstrom": 2.28, "share_of_its_oxygens_on_Si": 0.52, "share_of_its_oxygens_on_Hf": 0.59}, "Sc": {"effective_coordination_number": 4.82, "oxygen_bond_angstrom": 2.076, "share_of_its_oxygens_on_Si": 0.44, "share_of_its_oxygens_on_Hf": 0.56}}, "Si_O_Si_bridges": 39, "oxygens_on_one_Si": 19, "O_O_bonds": 0}, "structure_from_the_learned_potentials": {"cell_angstrom": [10.5, 10.5, 29.0], "elements": "Si O O Si Si O O O O Si O O O Si O Si O Si O O O O Si O Si Si Si Si O O Si O O O Si Si Si Si O O O O Si O O O Si O O O O O O O O Si O O O O O O O O O Si O Si O Si O Si O O O Hf O O Hf O Hf Hf Hf O O Hf Hf O Hf O O O Hf O Hf O O O O O Hf Hf O O Hf O Hf O O O O O O Hf Hf O O Hf O O O O O Hf O Hf O O O Hf O Hf O O O Hf Hf O O Hf O O O O Dy O O O Dy O O Dy O Sc O Dy O O O Sc Dy Dy O O", "tags": "01111010111010101101110001110011001101001000010100111111110111100010000121221121212121122221121111212221221111211112212212112222221221121211212111111111111111111111", "positions_angstrom": [[6.169, 8.598, 8.386], [2.414, 9.563, 10.621], [9.612, 2.975, 9.955], [0.92, 8.957, 10.549], [8.723, 4.122, 14.18], [3.147, 6.063, 6.627], [3.631, 6.719, 10.695], [7.966, 6.501, 5.883], [5.55, 7.99, 9.759], [8.122, 8.02, 11.894], [4.283, 4.059, 14.126], [3.481, 0.656, 8.046], [8.114, 8.987, 14.94], [1.668, 5.991, 7.317], [4.853, 6.222, 12.709], [1.436, 3.488, 6.018], [3.716, 1.23, 14.87], [3.282, 9.887, 12.003], [7.749, 8.847, 8.577], [6.218, 1.289, 13.701], [5.249, 1.11, 10.033], [1.089, 7.427, 11.184], [9.06, 3.06, 6.363], [9.16, 4.525, 7.008], [2.323, 1.757, 8.234], [8.773, 3.074, 11.4], [5.333, 1.167, 15.056], [2.105, 6.391, 10.366], [2.502, 4.258, 5.004], [5.231, 5.897, 5.227], [9.088, 8.091, 9.053], [7.217, 3.287, 11.25], [0.892, 1.212, 8.756], [1.892, 6.64, 8.796], [4.996, 7.504, 11.264], [9.17, 0.176, 11.273], [6.396, 6.218, 6.37], [4.341, 6.872, 16.728], [6.425, 4.864, 7.308], [9.197, 1.808, 7.397], [9.73, 5.066, 15.068], [5.918, 7.503, 7.226], [6.14, 3.351, 6.731], [2.119, 2.193, 6.682], [5.834, 2.175, 7.8], [2.724, 2.824, 9.434], [3.899, 4.96, 5.654], [3.541, 0.954, 12.181], [10.445, 3.09, 5.423], [4.702, 3.563, 5.982], [4.539, 8.877, 12.026], [1.389, 2.588, 11.883], [1.565, 4.903, 10.632], [8.068, 9.682, 11.979], [2.272, 5.62, 13.265], [2.267, 3.456, 10.89], [3.714, 3.936, 11.642], [9.04, 0.536, 9.708], [7.493, 2.953, 5.848], [7.901, 0.544, 16.325], [8.865, 7.592, 10.566], [0.057, 8.846, 9.156], [8.795, 7.221, 13.108], [9.209, 6.753, 8.214], [0.376, 6.528, 6.396], [5.028, 0.92, 8.465], [6.596, 7.501, 11.942], [9.854, 1.72, 8.879], [5.696, 10.062, 7.965], [9.309, 6.097, 6.766], [1.32, 4.409, 7.377], [3.726, 5.034, 12.966], [7.342, 10.125, 22.178], [0.408, 7.59, 18.715], [2.088, 2.39, 23.943], [5.592, 3.761, 22.468], [7.862, 4.333, 17.774], [9.363, 4.052, 12.627], [3.844, 6.345, 23.571], [8.73, 6.286, 19.797], [2.092, 3.76, 22.47], [6.935, 9.173, 16.588], [9.091, 9.011, 22.471], [3.216, 2.736, 17.9], [5.595, 5.199, 23.994], [10.081, 9.416, 15.717], [0.508, 6.249, 20.097], [7.34, 7.599, 21.986], [0.344, 6.346, 23.571], [0.339, 7.598, 21.986], [9.092, 7.641, 23.944], [2.33, 9.119, 20.187], [0.401, 9.559, 19.445], [5.594, 10.45, 23.994], [3.748, 3.424, 15.986], [6.176, 6.295, 19.577], [3.324, 7.648, 15.733], [8.997, 3.569, 20.392], [2.089, 7.64, 23.946], [8.651, 2.64, 14.868], [2.091, 9.01, 22.472], [7.344, 6.346, 23.57], [3.837, 7.598, 21.987], [5.386, 8.539, 20.431], [0.342, 1.097, 23.568], [0.342, 10.124, 22.18], [0.226, 2.902, 19.633], [5.52, 3.839, 20.232], [10.4, 10.014, 17.592], [2.444, 6.068, 20.18], [0.338, 2.348, 21.984], [4.131, 5.278, 16.746], [5.831, 7.342, 16.135], [3.254, 9.582, 15.397], [7.435, 4.69, 19.646], [9.092, 10.449, 23.994], [3.835, 2.348, 21.985], [3.878, 2.733, 19.785], [0.344, 4.875, 22.181], [2.093, 10.448, 23.995], [1.01, 1.025, 19.444], [5.589, 2.391, 23.94], [2.063, 3.454, 20.387], [4.261, 6.75, 20.126], [2.095, 5.198, 23.996], [3.842, 1.097, 23.569], [9.089, 2.391, 23.94], [3.842, 4.874, 22.181], [5.59, 7.641, 23.942], [9.092, 3.762, 22.468], [10.009, 2.41, 17.764], [7.343, 1.098, 23.567], [3.841, 10.124, 22.181], [10.064, 0.258, 14.182], [3.246, 10.173, 17.398], [5.591, 9.012, 22.47], [4.154, 9.698, 19.083], [7.337, 2.35, 21.984], [6.251, 9.483, 18.431], [7.409, 8.028, 19.603], [9.093, 5.2, 23.994], [9.078, 9.096, 20.3], [7.343, 4.877, 22.178], [5.367, 10.054, 15.509], [0.34, 6.409, 13.685], [0.08, 9.928, 11.55], [1.88, 2.807, 15.51], [1.45, 10.352, 15.59], [9.607, 6.149, 17.254], [8.951, 1.545, 12.121], [4.103, 7.517, 18.254], [1.485, 1.34, 17.197], [4.541, 0.942, 19.737], [8.249, 2.486, 16.841], [0.284, 4.824, 18.741], [1.659, 1.382, 13.675], [7.266, 4.77, 14.204], [5.605, 2.344, 16.14], [8.171, 7.866, 17.657], [8.177, 0.647, 14.167], [6.626, 6.703, 14.066], [5.353, 2.248, 11.757], [2.481, 9.568, 13.413], [0.132, 7.537, 15.58]]}, "structure_after_r2SCAN": {"cell_angstrom": [10.5, 10.5, 29.0], "elements": "Si O O Si Si O O O O Si O O O Si O Si O Si O O O O Si O Si Si Si Si O O Si O O O Si Si Si Si O O O O Si O O O Si O O O O O O O O Si O O O O O O O O O Si O Si O Si O Si O O O Hf O O Hf O Hf Hf Hf O O Hf Hf O Hf O O O Hf O Hf O O O O O Hf Hf O O Hf O Hf O O O O O O Hf Hf O O Hf O O O O O Hf O Hf O O O Hf O Hf O O O Hf Hf O O Hf O O O O Dy O O O Dy O O Dy O Sc O Dy O O O Sc Dy Dy O O", "tags": "01111010111010101101110001110011001101001000010100111111110111100010000121221121212121122221121111212221221111211112212212112222221221121211212111111111111111111111", "positions_angstrom": [[6.169, 8.598, 8.386], [2.458, 9.525, 10.488], [9.6, 2.987, 9.915], [0.95, 8.955, 10.474], [8.731, 4.005, 14.106], [3.147, 6.063, 6.627], [3.633, 6.693, 10.686], [7.966, 6.501, 5.883], [5.543, 7.953, 9.728], [8.146, 7.988, 11.864], [4.351, 3.924, 13.957], [3.481, 0.656, 8.046], [8.14, 8.896, 14.799], [1.668, 5.991, 7.317], [4.895, 6.169, 12.643], [1.436, 3.488, 6.018], [3.707, 1.128, 14.752], [3.304, 9.857, 11.878], [7.749, 8.847, 8.577], [6.214, 1.2, 13.587], [5.265, 1.098, 10.029], [1.098, 7.444, 11.161], [9.06, 3.06, 6.363], [9.16, 4.525, 7.008], [2.323, 1.757, 8.234], [8.764, 3.062, 11.348], [5.328, 1.05, 14.935], [2.106, 6.39, 10.359], [2.502, 4.258, 5.004], [5.231, 5.897, 5.227], [9.099, 8.103, 9.025], [7.21, 3.293, 11.232], [0.892, 1.212, 8.756], [1.892, 6.64, 8.796], [5.012, 7.474, 11.231], [9.206, 0.166, 11.233], [6.396, 6.218, 6.37], [4.31, 6.748, 16.528], [6.425, 4.864, 7.308], [9.197, 1.808, 7.397], [9.73, 4.937, 14.999], [5.918, 7.503, 7.226], [6.14, 3.351, 6.731], [2.119, 2.193, 6.682], [5.834, 2.175, 7.8], [2.724, 2.864, 9.376], [3.899, 4.96, 5.654], [3.514, 0.927, 12.076], [10.445, 3.09, 5.423], [4.702, 3.563, 5.982], [4.567, 8.862, 11.969], [1.38, 2.573, 11.798], [1.528, 4.915, 10.631], [8.132, 9.652, 11.957], [2.331, 5.558, 13.231], [2.253, 3.467, 10.83], [3.716, 3.937, 11.53], [9.032, 0.526, 9.677], [7.493, 2.953, 5.848], [7.811, 0.446, 16.176], [8.915, 7.604, 10.54], [0.069, 8.849, 9.097], [8.799, 7.119, 13.04], [9.209, 6.753, 8.214], [0.376, 6.528, 6.396], [5.028, 0.92, 8.465], [6.62, 7.487, 11.892], [9.854, 1.72, 8.879], [5.696, 10.062, 7.965], [9.309, 6.097, 6.766], [1.32, 4.409, 7.377], [3.766, 4.975, 12.878], [7.354, 9.953, 21.953], [0.431, 7.434, 18.512], [2.1, 2.218, 23.718], [5.604, 3.589, 22.243], [7.885, 4.213, 17.575], [9.393, 4.029, 12.566], [3.856, 6.172, 23.346], [8.746, 6.131, 19.571], [2.104, 3.588, 22.245], [6.928, 9.055, 16.42], [9.103, 8.839, 22.246], [3.201, 2.581, 17.698], [5.607, 5.027, 23.769], [10.116, 9.253, 15.522], [0.537, 6.097, 19.894], [7.353, 7.427, 21.761], [0.356, 6.174, 23.346], [0.351, 7.426, 21.761], [9.104, 7.469, 23.719], [2.343, 8.95, 19.98], [0.408, 9.402, 19.233], [5.606, 10.277, 23.768], [3.731, 3.291, 15.805], [6.184, 6.139, 19.356], [3.282, 7.527, 15.555], [9.001, 3.405, 20.174], [2.101, 7.467, 23.721], [8.685, 2.513, 14.745], [2.103, 8.838, 22.247], [7.356, 6.174, 23.345], [3.849, 7.426, 21.762], [5.393, 8.377, 20.217], [0.354, 0.925, 23.343], [0.354, 9.952, 21.955], [0.233, 2.74, 19.422], [5.536, 3.68, 20.008], [10.371, 9.864, 17.4], [2.466, 5.893, 19.968], [0.35, 2.176, 21.759], [4.104, 5.157, 16.564], [5.802, 7.229, 15.959], [3.26, 9.455, 15.204], [7.449, 4.548, 19.437], [9.104, 10.277, 23.769], [3.848, 2.176, 21.76], [3.887, 2.587, 19.568], [0.356, 4.703, 21.956], [2.105, 10.276, 23.77], [1.031, 0.857, 19.24], [5.601, 2.219, 23.714], [2.073, 3.286, 20.175], [4.276, 6.594, 19.896], [2.107, 5.026, 23.77], [3.854, 0.925, 23.344], [9.101, 2.219, 23.715], [3.854, 4.702, 21.955], [5.602, 7.468, 23.717], [9.104, 3.59, 22.243], [10.013, 2.237, 17.578], [7.355, 0.925, 23.342], [3.853, 9.952, 21.956], [10.063, 0.153, 14.044], [3.248, 10.032, 17.214], [5.604, 8.84, 22.244], [4.155, 9.558, 18.886], [7.35, 2.178, 21.758], [6.26, 9.347, 18.255], [7.418, 7.871, 19.389], [9.105, 5.027, 23.769], [9.086, 8.939, 20.082], [7.355, 4.704, 21.953], [5.361, 9.926, 15.337], [0.324, 6.212, 13.535], [0.146, 9.968, 11.466], [1.858, 2.699, 15.319], [1.459, 10.204, 15.427], [9.628, 5.996, 17.085], [8.962, 1.536, 12.064], [4.094, 7.387, 18.055], [1.485, 1.198, 16.998], [4.564, 0.806, 19.517], [8.235, 2.349, 16.696], [0.306, 4.662, 18.557], [1.63, 1.278, 13.521], [7.265, 4.62, 14.129], [5.59, 2.228, 16.018], [8.156, 7.703, 17.449], [8.169, 0.538, 14.042], [6.676, 6.57, 13.967], [5.339, 2.261, 11.744], [2.462, 9.499, 13.247], [0.153, 7.377, 15.387]]}, "notes_on_the_results": {"known_limit": "Where our DFT code holds a lanthanide's 4f shell in the core, it uses pslibrary's PAW files with an added f projector. That projector was set by agreement with VASP, so a repeat in VASP isn't wholly independent. "}, "run_times": ["melt and quench of 2 cells with the learned potential PET-MAD, 64 runs (164 atoms): 2,870 to 5,125 s each on 4 vCPUs (AMD EPYC).", "r²SCAN relaxation in our DFT code, 128 runs (164 atoms): 122 to 1,159 s each on 16 vCPUs (AMD EPYC, Intel Xeon).", "HSE06 single point in our DFT code, 4 runs (164 atoms): 461 to 818 s each on 16 vCPUs (AMD EPYC, Intel Xeon)."]}